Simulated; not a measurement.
{"formula": "SrRh2(P2O7)2", "space_group": "P-1", "property": "spin–orbit splittings at the band edges", "method": {"name": "r²SCAN with spin–orbit coupling", "program": "dft", "known_error": "In our tests on 11 semiconductors with no atom heavier than tellurium, r²SCAN's split-off energies were typically 5% under the measured ones (in Carrier and Wei, arXiv:cond-mat/0403409), while its gaps are usually too narrow, and its spin splittings have had only one test against measurement (Sakano et al., arXiv:1205.3005)."}, "notes": ["The bands, and so the gap, were made self-consistent with spin–orbit coupling, with no atom moved.", "The crystal has an inversion, which with time reversal keeps every level twofold, so no band's spins are split.", "Coordinates of k are in the reciprocal axes of the conventional cell.", "The remaining notes are on the crystal's structure and ground state.", "In our tests on compounds of Rh, Ir, Pd, Pt or Au with oxygen or a halogen, the gap in r²SCAN was typically 30 to 50% narrower than HSE06's, which may itself be too wide."], "values": {"r²SCAN_gap_without_the_coupling_eV": 1.83, "r²SCAN_gap_with_the_coupling_eV": 1.83, "valence_top_at": "zone-boundary point k = (0.5, 0, −0.5)", "conduction_bottom_at": "Γ", "valence_spin_splitting_meV": 0, "valence_spin_splitting_coefficient_α_eV_Å": 0, "conduction_spin_splitting_meV": 0, "conduction_spin_splitting_coefficient_α_eV_Å": 0}, "structure": {"cell": {"a": 4.785, "b": 7.136, "c": 7.758, "alpha": 91.18, "beta": 91.66, "gamma": 107.78}, "sites": [["Sr", "1a", 0, 0, 0], ["Rh", "1b", 0, 0, 0.5], ["Rh", "1e", 0.5, 0.5, 0], ["P", "2i", 0.0507, 0.6309, 0.7617], ["P", "2i", 0.3784, 0.7593, 0.3073], ["O", "2i", 0.0892, 0.3522, 0.0646], ["O", "2i", 0.1043, 0.8272, 0.677], ["O", "2i", 0.1759, 0.8901, 0.2968], ["O", "2i", 0.1789, 0.5404, 0.3488], ["O", "2i", 0.3377, 0.5852, 0.7839], ["O", "2i", 0.3969, 0.1974, 0.5471], ["O", "2i", 0.4986, 0.758, 0.124]], "relaxed_in": "r²SCAN", "starting_structure": "a guess, made by putting other elements into another crystal's structure, and relaxing or resizing it with learned potentials"}, "ground_state": {"method": "r²SCAN", "program": "dft", "energy_above_hull_meV_per_atom": 0, "magnetic_order": "none"}, "notes_on_the_results": {"notes": ["Without the coupling, neither edge is a threefold level that lies clear of the other bands, so no split-off energy is given."]}, "run_times": {"this_property": ["r²SCAN+SOC single point with band energies (21 atoms, 48 k-points, with a search for the band edges over many further k-points): 23 s on 16 vCPUs (AMD EPYC)."]}}